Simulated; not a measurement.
{"material": "amorphous SiO₂/largely crystalline HfO₂ with an oxide layer of 75% Yb and 25% Ba", "family": "dipole layers between amorphous silica and largely crystalline hafnia", "design": {"dopant": "Ba", "codopant": "Yb", "share": 75}, "added_cations_1e14_per_cm2": {"Ba": 1.81, "Yb": 5.44}, "method": "Learned potentials made this structure. NEP89 quenched the two films, and PET-MAD relaxed them, and then, with every mass set to 25 u, melted the middle of the stack at 5000 K, held it at 3200 K for 4.5 ps, cooled it to 1400 K in 9 ps and then to 100 K, and relaxed it. r²SCAN in VASP at 420 eV (PAW, Γ point, dipole correction) then relaxed it for up to 12 steps, towards 0.12 eV/Å. Atoms tagged 0 stayed where the potentials put them, and those tagged 2 moved as one body. A threshold shift is the vacuum step of a blank, which is the same stack with a layer of HfO₂, less this stack's. The learned potential is poor for open 4f shells, so it melted Lu in place of Yb, and only the DFT relaxation tells the two apart. There Yb is trivalent, with its 4f electrons held in the core, so their levels are left out of the gap. Our DFT code has no PAW file of Eu, Gd or Yb with 4f in the core, so VASP calculated these cells. The undoped ones are our DFT code's.", "check_against_measurements": "This method missed its check: for six elements, differences between mean shifts were 0.32 V off, where 0.25 was allowed and predicting no change gives 0.44. That supports a large change's direction, and not its size. The other quantities are unchecked. No measured shift was compared for Ba. No measured shift was compared for Yb.", "limits": "There is no silicon channel, gate metal or fixed charge, and the layer was put at the interface by hand. The potentials have no explicit long-range electrostatics. PET-MAD's energies favour large dipoles more than r²SCAN's do, so it probably exaggerates differences between layers. The slab's free faces can set its gap. The melt's height is fixed by an assumed volume for each oxide, which the added thickness mostly repeats.", "note": "This is one small glass. Its step scatters from glass to glass by 0.6 to 1.2 V, depending on the layer, so only the mean of many is a prediction. A state's shares are of its weight inside VASP's PAW spheres, and another division would give other shares.", "zero_of_the_shifts": "The blank only adds HfO₂ to HfO₂, which should shift nothing, yet its vacuum step lies 0.26 ± 0.05 V from that of the stack with no layer, for an unknown cause. So the zero of these shifts is unsure by about that much, and those from the blank were mostly more negative than the measured ones.", "threshold_shift_of_all_cells_V": {"mean": -0.688, "standard_error": 0.084, "cells": 128, "mean_from_the_stack_with_no_layer": -0.423}, "r2SCAN": {"vacuum_step_hafnia_less_silica_eV": -0.972, "slab_gap_eV": 3.602, "highest_filled_state_shares": {"Si": 0.0, "O": 0.92, "Hf": 0.07, "Ba": 0.0, "Yb": 0.01}, "lowest_empty_state_shares": {"Si": 0.02, "O": 0.23, "Hf": 0.0, "Ba": 0.02, "Yb": 0.72}, "threshold_shift_V": -1.43, "largest_force_left_eV_per_angstrom": 0.346, "dopants": {"Ba": {"effective_coordination_number": 5.22, "oxygen_bond_angstrom": 2.683, "share_of_its_oxygens_on_Si": 0.25, "share_of_its_oxygens_on_Hf": 0.75}, "Yb": {"effective_coordination_number": 4.42, "oxygen_bond_angstrom": 2.146, "share_of_its_oxygens_on_Si": 0.71, "share_of_its_oxygens_on_Hf": 0.29}}, "Si_O_Si_bridges": 39, "oxygens_on_one_Si": 18, "O_O_bonds": 0}, "structure_from_the_learned_potentials": {"cell_angstrom": [10.5, 10.5, 29.0], "elements": "Si O O O O O Si Si Si O O Si O O O O Si O Si O O Si Si O O O Si O O Si O O Si Si O Si O Si O O Si Si Si O O O O O Si O O O O O O O O O Si O O O Si O Si O Si O O O Si O Hf Hf Hf O O O O O O O O O O O O Hf Hf Hf O O Hf Hf Hf O Hf Hf O Hf Hf O O O O O Hf O O O Hf Hf O Hf O O O Hf O Hf O O O O O O O O Hf O O O O O O Hf Hf Hf O Hf O O O O Ba Yb O O O O O O O Ba O Yb Yb O O Yb Yb Yb O", "tags": "1110001011101001010110000001010001111000110010010101001010110110100101012222112221122111111211222121212111221111211122122111122222122121222111221111111111111111111", "positions_angstrom": [[9.279, 5.27, 11.352], [8.972, 5.249, 9.768], [5.372, 9.545, 10.303], [1.648, 9.165, 5.532], [3.771, 7.743, 5.154], [7.476, 1.032, 5.795], [3.271, 1.567, 12.353], [8.667, 5.42, 8.209], [10.22, 2.732, 16.887], [1.72, 1.148, 12.1], [5.976, 3.48, 11.264], [5.131, 8.196, 5.941], [0.007, 9.662, 17.792], [7.151, 5.95, 8.089], [3.136, 3.356, 7.098], [6.295, 4.505, 13.57], [9.757, 3.975, 6.186], [8.444, 4.11, 12.102], [4.71, 3.02, 7.07], [4.02, 1.902, 10.927], [1.644, 4.406, 9.194], [0.182, 9.459, 6.148], [2.316, 7.725, 5.851], [6.136, 0.165, 7.818], [9.752, 8.157, 5.811], [8.655, 4.036, 7.375], [6.038, 0.501, 6.258], [4.051, 0.345, 13.117], [9.465, 2.635, 5.381], [1.557, 5.191, 10.591], [4.958, 1.707, 6.132], [1.26, 6.576, 5.432], [10.224, 6.617, 5.996], [2.392, 7.842, 10.879], [6.142, 0.406, 15.791], [5.411, 2.347, 10.16], [7.943, 10.22, 17.998], [5.891, 5.716, 7.1], [1.317, 1.88, 8.399], [0.708, 3.971, 6.903], [6.504, 10.269, 9.382], [7.073, 3.456, 12.596], [0.189, 0.71, 8.558], [9.818, 6.382, 7.568], [3.193, 7.674, 12.32], [0.458, 9.828, 7.724], [9.933, 0.17, 5.433], [6.582, 1.261, 10.122], [9.016, 1.282, 6.149], [3.019, 5.082, 11.174], [6.062, 6.858, 5.926], [10.494, 0.485, 10.126], [9.345, 1.273, 7.77], [4.539, 5.926, 7.991], [3.585, 7.627, 9.821], [2.402, 7.455, 7.461], [8.912, 6.725, 11.961], [9.585, 5.311, 5.258], [0.784, 10.482, 11.456], [1.761, 7.685, 14.675], [4.741, 8.423, 7.512], [1.221, 6.815, 10.494], [9.237, 10.317, 17.046], [5.104, 2.772, 8.614], [3.155, 7.279, 13.996], [5.697, 9.625, 5.435], [1.774, 3.389, 7.968], [0.318, 4.724, 11.524], [5.662, 4.224, 6.5], [3.313, 2.899, 13.304], [3.788, 7.325, 8.268], [7.874, 9.468, 9.656], [4.384, 4.53, 23.406], [7.884, 9.783, 23.424], [6.134, 1.866, 22.309], [7.884, 0.751, 22.031], [2.638, 7.396, 20.218], [7.293, 2.036, 13.3], [6.136, 8.488, 23.793], [4.385, 3.277, 21.821], [7.888, 8.532, 21.838], [7.922, 7.538, 18.262], [0.991, 2.22, 17.885], [6.132, 5.678, 23.838], [6.131, 0.432, 23.845], [4.344, 9.948, 17.582], [6.168, 2.239, 20.23], [2.677, 5.94, 18.496], [4.252, 8.699, 19.607], [6.239, 6.272, 18.441], [6.107, 7.444, 20.206], [4.384, 0.75, 22.024], [9.46, 6.009, 18.314], [0.994, 3.323, 19.732], [4.384, 9.784, 23.421], [0.884, 0.751, 22.024], [0.884, 4.532, 23.411], [7.894, 3.139, 19.474], [4.386, 8.53, 21.837], [6.042, 0.61, 17.941], [7.883, 4.53, 23.409], [0.701, 5.139, 18.875], [2.634, 0.434, 23.842], [4.353, 1.869, 18.219], [1.393, 7.53, 17.97], [2.926, 4.814, 16.886], [2.636, 7.12, 22.318], [9.631, 3.238, 23.784], [9.664, 2.411, 20.142], [9.875, 6.737, 16.465], [4.338, 3.158, 19.763], [0.735, 8.741, 19.721], [9.637, 8.491, 23.794], [7.871, 8.885, 19.754], [2.787, 4.495, 19.906], [9.389, 1.354, 16.496], [7.885, 6.006, 22.026], [9.633, 1.869, 22.313], [4.363, 7.215, 18.24], [9.636, 7.121, 22.319], [2.636, 5.679, 23.839], [2.476, 9.872, 19.388], [6.02, 9.911, 19.614], [9.793, 7.196, 20.028], [2.538, 1.999, 20.096], [2.635, 3.239, 23.776], [0.88, 3.278, 21.827], [9.635, 0.434, 23.846], [2.634, 1.867, 22.307], [7.884, 3.278, 21.824], [3.17, 1.752, 15.946], [9.634, 5.679, 23.839], [0.886, 6.003, 22.025], [9.338, 3.76, 17.778], [0.885, 8.529, 21.837], [0.719, 8.319, 16.28], [0.884, 9.785, 23.42], [6.135, 7.121, 22.317], [6.133, 3.236, 23.778], [2.621, 0.768, 17.848], [5.19, 4.589, 18.731], [6.626, 5.816, 16.573], [4.386, 6.003, 22.02], [2.634, 8.491, 23.791], [7.934, 6.759, 14.779], [4.342, 4.577, 12.581], [7.83, 5.114, 19.273], [10.125, 9.888, 12.39], [3.427, 5.686, 14.121], [9.604, 9.78, 20.162], [4.388, 8.286, 14.373], [1.839, 9.345, 10.924], [7.061, 2.347, 17.831], [5.561, 3.609, 16.178], [7.109, 9.286, 12.979], [5.043, 9.182, 12.283], [2.324, 3.604, 15.307], [0.31, 3.367, 15.553], [2.068, 9.927, 16.332], [8.588, 8.781, 11.47], [4.007, 10.26, 15.378], [7.722, 0.314, 14.394], [9.158, 9.472, 15.63]]}, "structure_after_r2SCAN": {"cell_angstrom": [10.5, 10.5, 29.0], "elements": "Si O O O O O Si Si Si O O Si O O O O Si O Si O O Si Si O O O Si O O Si O O Si Si O Si O Si O O Si Si Si O O O O O Si O O O O O O O O O Si O O O Si O Si O Si O O O Si O Hf Hf Hf O O O O O O O O O O O O Hf Hf Hf O O Hf Hf Hf O Hf Hf O Hf Hf O O O O O Hf O O O Hf Hf O Hf O O O Hf O Hf O O O O O O O O Hf O O O O O O Hf Hf Hf O Hf O O O O Ba Yb O O O O O O O Ba O Yb Yb O O Yb Yb Yb O", "tags": "1110001011101001010110000001010001111000110010010101001010110110100101012222112221122111111211222121212111221111211122122111122222122121222111221111111111111111111", "positions_angstrom": [[9.321, 5.24, 11.336], [9.016, 5.24, 9.751], [5.501, 9.416, 10.239], [1.648, 9.165, 5.532], [3.771, 7.743, 5.154], [7.476, 1.032, 5.795], [3.334, 1.512, 12.289], [8.667, 5.42, 8.209], [10.185, 2.702, 16.558], [1.759, 1.148, 12.091], [6.018, 3.443, 11.179], [5.131, 8.196, 5.941], [0.064, 9.726, 17.552], [7.151, 5.95, 8.089], [3.136, 3.356, 7.098], [6.372, 4.572, 13.405], [9.757, 3.975, 6.186], [8.522, 4.003, 11.991], [4.71, 3.02, 7.07], [4.048, 1.837, 10.848], [1.608, 4.406, 9.179], [0.182, 9.459, 6.148], [2.316, 7.725, 5.851], [6.136, 0.165, 7.818], [9.752, 8.157, 5.811], [8.655, 4.036, 7.375], [6.038, 0.501, 6.258], [4.111, 0.264, 12.995], [9.465, 2.635, 5.381], [1.575, 5.202, 10.564], [4.958, 1.707, 6.132], [1.26, 6.576, 5.432], [10.224, 6.617, 5.996], [2.405, 7.836, 10.874], [6.161, 0.347, 15.63], [5.45, 2.291, 10.117], [7.945, 10.167, 17.766], [5.891, 5.716, 7.1], [1.317, 1.88, 8.399], [0.708, 3.971, 6.903], [6.585, 10.223, 9.339], [7.117, 3.448, 12.501], [0.189, 0.71, 8.558], [9.818, 6.382, 7.568], [3.262, 7.6, 12.263], [0.458, 9.828, 7.724], [9.933, 0.17, 5.433], [6.616, 1.2, 10.104], [9.016, 1.282, 6.149], [3.062, 5.098, 11.075], [6.062, 6.858, 5.926], [10.523, 0.47, 10.128], [9.345, 1.273, 7.77], [4.539, 5.926, 7.991], [3.587, 7.671, 9.802], [2.402, 7.455, 7.461], [8.907, 6.689, 11.931], [9.585, 5.311, 5.258], [0.803, 10.488, 11.472], [1.825, 7.581, 14.545], [4.741, 8.423, 7.512], [1.229, 6.824, 10.461], [9.245, 10.307, 16.838], [5.104, 2.772, 8.614], [3.241, 7.191, 13.924], [5.697, 9.625, 5.435], [1.774, 3.389, 7.968], [0.37, 4.741, 11.541], [5.662, 4.224, 6.5], [3.441, 2.855, 13.207], [3.788, 7.325, 8.268], [7.99, 9.47, 9.555], [4.338, 4.459, 23.068], [7.838, 9.711, 23.086], [6.088, 1.794, 21.972], [7.838, 0.679, 21.694], [2.59, 7.325, 19.905], [7.248, 2.04, 13.245], [6.09, 8.417, 23.456], [4.339, 3.206, 21.484], [7.842, 8.46, 21.501], [7.863, 7.466, 17.889], [0.955, 2.186, 17.558], [6.086, 5.606, 23.501], [6.085, 0.36, 23.508], [4.365, 9.87, 17.414], [6.133, 2.078, 19.882], [2.561, 5.909, 18.234], [4.243, 8.616, 19.293], [6.204, 6.175, 18.145], [6.074, 7.343, 19.887], [4.338, 0.678, 21.686], [9.447, 5.98, 17.992], [0.949, 3.263, 19.415], [4.338, 9.713, 23.083], [0.838, 0.68, 21.687], [0.838, 4.46, 23.074], [7.839, 3.126, 19.175], [4.341, 8.458, 21.5], [6.043, 0.576, 17.813], [7.837, 4.458, 23.072], [0.628, 5.1, 18.663], [2.588, 0.363, 23.504], [4.324, 1.79, 17.929], [1.249, 7.475, 17.717], [2.89, 4.702, 16.704], [2.59, 7.049, 21.981], [9.585, 3.167, 23.447], [9.612, 2.379, 19.799], [9.852, 6.706, 16.144], [4.304, 3.085, 19.445], [0.706, 8.714, 19.43], [9.591, 8.419, 23.457], [7.883, 8.767, 19.444], [2.771, 4.416, 19.559], [9.33, 1.318, 16.196], [7.839, 5.934, 21.688], [9.588, 1.797, 21.976], [4.306, 7.081, 17.973], [9.59, 7.05, 21.982], [2.59, 5.607, 23.501], [2.458, 9.792, 19.121], [6.029, 9.79, 19.383], [9.687, 7.192, 19.713], [2.481, 1.925, 19.756], [2.59, 3.167, 23.439], [0.834, 3.207, 21.49], [9.589, 0.362, 23.508], [2.588, 1.796, 21.97], [7.838, 3.207, 21.486], [3.147, 1.643, 15.719], [9.588, 5.607, 23.502], [0.84, 5.932, 21.688], [9.316, 3.758, 17.422], [0.839, 8.457, 21.5], [0.658, 8.314, 16.016], [0.838, 9.714, 23.082], [6.089, 7.049, 21.98], [6.087, 3.165, 23.441], [2.57, 0.706, 17.622], [5.354, 4.416, 18.511], [6.485, 5.72, 16.276], [4.34, 5.932, 21.683], [2.588, 8.419, 23.454], [7.78, 6.882, 14.647], [4.402, 4.561, 12.45], [7.858, 5.093, 18.956], [10.125, 9.91, 12.396], [3.534, 5.604, 14.037], [9.57, 9.726, 19.874], [4.492, 8.192, 14.278], [1.849, 9.332, 10.972], [7.1, 2.269, 17.547], [5.591, 3.465, 15.896], [7.163, 9.234, 12.885], [5.121, 9.096, 12.205], [2.315, 3.517, 15.12], [0.29, 3.261, 15.196], [2.112, 9.812, 16.118], [8.665, 8.756, 11.389], [4.06, 10.173, 15.246], [7.764, 0.304, 14.27], [9.198, 9.416, 15.442]]}, "run_times": ["melt and quench of 2 cells with the learned potential PET-MAD, 64 runs (163 atoms): 3,443 to 9,035 s each on 4 vCPUs (AMD EPYC, Intel Xeon).", "r²SCAN relaxation in VASP, 128 runs (163 atoms): 1,469 to 5,126 s each on 16 vCPUs (AMD EPYC, Intel Xeon).", "HSE06 single point in VASP, 4 runs (163 atoms): 1,320 to 2,649 s each on 16 vCPUs (AMD EPYC, Intel Xeon)."]}